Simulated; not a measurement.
{"formula": "Zr2Ti2Co", "space_group": "C2/m", "property": "relaxed structure and formation energy", "method": {"name": "r²SCAN", "program": "dft", "known_error": "On alloys and other crystals with few anions or none in our tests, it missed measured formation enthalpies by 0.05 eV per atom and volumes by 1.5% on average. Its competing phases and elements may have used any of our builds. Put on one zero, their energies agreed within 0.13 meV per atom in nine of ten, but about one magnetic run in fifty ended in another state."}, "notes": ["The hull is built from a list of measured and predicted phases of these elements, in the same method. Most of those were relaxed by a learned potential and then loosely by DFT, which in a few left the potential's cell as it was.", "In our tests the cohesive energies of 22 transition metals missed by 0.4 eV per atom on average, and a compound carries its elements' errors in proportion.", "The states at the Fermi level are averaged over about 0.1 eV.", "A label such as Zr1 counts that element's sites, in the structure's order.", "The formation energy is relative to ω-Zr (lower in r²SCAN than its usual form), ω-Ti (lower in r²SCAN than its usual form) and ferromagnetic fcc Co (lower in r²SCAN than its usual form).", "Our list of phases has no other structure of this formula, so none was compared.", "r²SCAN puts the magnetic metals Cr, Fe and Co too low in energy beside many of their compounds, so one that has been made can seem unstable, most of all where that element is among its competing phases. In our tests, the formation energies of CoSb, Co₂P, Zr₂Co, HfCo₂, FeGe, FeSi and Cr₃Si lay about 0.1 to 0.2 eV per atom above measured ones, but those of Pt's alloys with Cr or Fe (CrPt₃, FePt, FePt₃ and Fe₃Pt) lay about as far below."], "structure": {"cell": {"a": 10.534, "b": 3.128, "c": 11.925, "beta": 111.53}, "sites": [["Zr", "4i", 0.002, 0, 0.183], ["Zr", "4i", 0.2161, 0, 0.6467], ["Ti", "4i", 0.3385, 0, 0.9511], ["Ti", "4i", 0.4575, 0, 0.5897], ["Co", "4i", 0.3004, 0, 0.1811]], "relaxed_in": "r²SCAN", "before_relaxation": {"source": "a calculated one from the Alexandria database", "space_group": "C2/m", "cell": {"a": 10.562, "b": 3.146, "c": 11.888, "beta": 111.56}, "sites": [["Zr", "4i", 0.0035, 0, 0.1831], ["Zr", "4i", 0.2166, 0, 0.6441], ["Ti", "4i", 0.3395, 0, 0.9526], ["Ti", "4i", 0.4594, 0, 0.5909], ["Co", "4i", 0.2998, 0, 0.1822]]}}, "values": {"formation_energy_eV_per_atom": -0.06, "energy_above_hull_meV_per_atom": 103, "cohesive_energy_eV_per_atom": 5.16, "band_gap_eV": 0.0, "states_at_fermi_level_per_eV_per_atom": 1.22, "unenhanced_sommerfeld_coefficient_mJ_per_K2_per_mol_of_atoms": 2.87, "density_g_per_cm3": 6.13, "volume_Å3_per_atom": 18.27, "magnetic_order": "none", "dimensions_of_bonding": 3, "is_polar": false, "nearest_neighbours_Å": {"Ti–Co": 2.32, "Ti–Ti": 2.6, "Zr–Co": 2.63}, "neighbours": {"Zr1": "3 Co (2 at 2.63 and 1 at 3.15 Å, the nearest two 73° apart), 7 Ti at 3.02 to 3.35 Å and 4 Zr (2 at 3.13 and 2 at 3.31 Å)", "Zr2": "2 Co at 2.64 Å, 6 Ti at 2.86 to 3.38 Å and 4 Zr (2 at 3.13 and 2 at 3.31 Å)", "Ti1": "3 Co (2 at 2.32 and 1 at 2.91 Å, the nearest two 85° apart), 5 Ti (2 at 2.98, 2 at 3.13 and 1 at 3.17 Å) and 6 Zr at 3.09 to 3.38 Å", "Ti2": "3 Ti (1 at 2.60 and 2 at 3.13 Å), 7 Zr at 2.86 to 3.15 Å and 1 Co at 2.98 Å", "Co": "4 Ti (2 at 2.32, 1 at 2.91 and 1 at 2.98 Å, the nearest two 85° apart), 5 Zr (2 at 2.63, 2 at 2.64 and 1 at 3.15 Å) and 2 Co at 3.13 Å"}, "lowest_mixture_of_other_formulas": [{"formula": "TiCo", "space_group": "Pm-3m", "share_of_atoms": 0.4, "formation_energy_eV_per_atom": -0.408, "structure_is_from": "the Materials Project"}, {"formula": "Zr", "share_of_atoms": 0.4}, {"formula": "Ti", "share_of_atoms": 0.2}], "energy_above_that_mixture_meV_per_atom": 103}, "notes_on_the_results": {"notes": ["DFT reaches this structure both by itself and after a learned potential has taken the relaxation's first steps. No distortion of lower symmetry was looked for, except any that an order of spins or orbitals brings, so the crystal may be unstable against one.", "No lower state came from starting with parallel or opposed spins. The first, coarse run had moments, which died in the relaxation."]}, "run_times": {"relaxation_and_ground_state": ["The learned potential PET-OMat, first guess at the structure, which DFT may not use (10 atoms): 9 s on 4 vCPUs (AMD EPYC).", "r²SCAN single point, 4 runs (10 atoms): from 20 s (324 k-points, light settings) to 30 s (64 k-points, spin-polarised) on 4 vCPUs (AMD EPYC), summing to 97 s.", "r²SCAN single point, 9 runs: from 14 s (10 atoms, 480 k-points) to 60 s (20 atoms, 162 k-points, spin-polarised, light settings) on 16 vCPUs (AMD EPYC), summing to 5.3 min.", "r²SCAN relaxation, 4 runs (10 atoms, spin-polarised): from 21 s (108 k-points, 4 steps) to 59 s (216 k-points, 7 steps) on 16 vCPUs (AMD EPYC), summing to 2.6 min.", "r²SCAN single point with band energies (10 atoms, 324 k-points, bands at 424 k-points): 22 s on 16 vCPUs (AMD EPYC).", "Together these used 2.3 vCPU-hours."]}}